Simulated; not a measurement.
{"material": "Fd-3m MgAl₂O₄(110) on Im-3m W(110)", "what": "A dielectric film's permittivity, and the inverse capacitance of its ideal interface, calculated in r²SCAN+rVV10", "check_against_measurements": "The interface capacitance from this method failed its check against measurements, so it is only an ideal, abrupt interface's and shouldn't be taken for a real device's. On six measured capacitors it did worse than guessing, being about 60 m²/F too low for two of amorphous Al₂O₃, for which sapphire stood in, and from 7 too low to 9 too high for the others. The permittivities were far better than guessing, but also missed the bars that were set beforehand: the static one through a few crystals with soft modes, and the electronic one narrowly.", "cell": {"method": "Both lattices are from r²SCAN+rVV10 in VASP, and the electrode is strained to fit the film. This is the pair's smallest fit, whose faces needn't be those that would grow. The learned potential PET-MAD, with D3's dispersion, relaxed 32 placings and chose the endings and how the two lie. r²SCAN+rVV10 in our DFT code then relaxed the stack to 0.01 eV/Å, within any symmetry that it nearly had, and with the electrode's last 3 Å held where that potential left it. The DFT runs have no spin. It wasn't searched for unstable modes, and nothing tests whether the two would react.", "film": {"bulk_lattice_lengths_A": [8.062, 8.062, 8.062], "atoms": 112, "thickness_between_outer_atoms_A": 22.9, "plane_at_the_interface_before_relaxing": "2 O and 1 Al"}, "electrode": {"bulk_lattice_lengths_A": [3.159, 3.159, 3.159], "atoms": 30, "thickness_between_outer_atoms_A": 8.6, "plane_at_the_interface_before_relaxing": "6 W", "strain_in_the_plane": "+4.2% and +4.2%"}, "shortest_distance_across": "2.18 Å, from the electrode's W to the film's O"}, "definitions": "The permittivity is along the film's normal. For a film of thickness t, 1/C per area is t/(ε ε₀) plus this one interface's inverse capacitance, and a capacitor's other interface adds its own. t counts from where the film would begin if all its atoms had the density of its middle, and each Å by which that plane is moved into the film adds 11.29/ε m²/F. A negative value only means that the film acts thinner than t. The added oxide thickness is the same quantity in Å of SiO₂. The electrode's imperfect screening is included. A small part of that, the Fermi level's rise within its bands, was worked out from its levels outside the program. Here t counts from 1.60 Å above the electrode's highest atom. Our DFT code's own output counts t from the input's dielectric_boundary, midway between the two sides, and lacks that small part, so it prints another value.", "with_relaxed_ions": {"method": "r²SCAN+rVV10, on 5×3 k-points with 0.15 eV of Gaussian smearing. A charged sheet over the film draws in 3×10¹² electrons per cm², and the values come from a straight line through the potential's change in the film. The ions relax in its field, at 0 K, with the film free along its normal and in shear but clamped in its plane. Constant forces cancel those that the first relaxation left.", "program": "Our DFT code (PAW, 500 eV)", "known_error": "The permittivity was a median of 4% from measurements at room temperature, on 39 crystals, but four of the five measured above 30 came out 18 to 110% too high. The inverse capacitance failed its check, and in trials on about 40 stacks a thicker film, a tighter relaxation or an electrode's finer k-mesh moved it by up to 0.8 m²/F, but for one that then fell into another structure.", "warnings": ["Some of these results are doubtful; see the notes after them."], "errors_from_the_lines_bend_and_any_leak_alone": {"permittivity": 0.08, "inverse_capacitance_m2_per_F": 0.2}, "static_permittivity": 7.92, "inverse_interface_capacitance_m2_per_F": -1.2, "added_oxide_thickness_A": -0.4, "notes_on_the_results": {"warnings": ["The gate stack's results may be inaccurate because the permittivity varies by 1.0% near the middle of the film. Use a thicker film of one material."]}}, "with_frozen_ions": {"method": "r²SCAN+rVV10, on 5×3 k-points with 0.15 eV of Gaussian smearing. A charged sheet over the film draws in 3×10¹² electrons per cm², and the values come from a straight line through the potential's change in the film. The ions are frozen.", "program": "Our DFT code (PAW, 500 eV)", "known_error": "The permittivity was 5% too high on average, against 36 measured crystals. This inverse capacitance wasn't compared with measurements. A k-mesh twice as fine moved it by up to 0.3 m²/F on ten electrodes. VASP repeated it within 0.5 on five of the six stacks that had a value in both codes.", "errors_from_the_lines_bend_and_any_leak_alone": {"permittivity": 0.006, "inverse_capacitance_m2_per_F": 0.1}, "electronic_permittivity": 2.94, "inverse_interface_capacitance_m2_per_F": -1.1, "added_oxide_thickness_A": -0.4}, "bulk_crystal": {"method": "The dielectric response of the film's bulk crystal in r²SCAN+rVV10, along the film's normal, at 0 K and in a fixed cell", "program": "our DFT code", "known_error": "Against measurements, the electronic value was 5% too high on average (41 crystals). The static one was a median of 5% off (43), but up to 60% too high where a mode is soft, and over three times too high in rutile.", "pressure_at_this_lattice_GPa": 0.7, "static_permittivity": 7.88, "electronic_permittivity": 2.94}, "structure": {"about": "As relaxed above. The first 112 atoms are the film's.", "cell_in_the_plane_A": [[5.7, 0.0], [0.0, 8.062]], "symbols": "O Al O Mg Mg Al Al O O O O O O Al Al O O Mg Mg Al Al O O O O O O Al Al O O Mg Mg Al Al O O O O O O Al Al O O Mg Mg Al Al O O O O O O Al Al O O Mg Mg Al Al O O O O O O Al Al O O Mg Mg Al Al O O O O O O Al Al O O Mg Mg Al Al O O O O O O Al Al O O Mg Mg Al Al O O O O O Al O W W W W W W W W W W W W W W W W W W W W W W W W W W W W W W", "positions_A": "0.79 0.38 38.97; 0.11 6.90 38.62; 0.04 5.10 38.75; 0.05 1.82 37.78; 2.57 -0.04 37.72; 4.37 4.79 37.48; 1.26 4.78 37.34; 1.31 6.64 37.28; 1.48 3.04 37.46; 4.28 6.86 37.67; 4.21 3.01 37.56; 5.58 5.04 36.13; 2.87 4.80 36.42; 2.86 2.83 36.28; -0.04 6.93 35.98; -0.04 0.74 36.02; 2.80 0.95 36.05; 2.80 5.91 34.77; 5.64 3.82 34.63; 1.38 0.90 34.73; 4.22 0.89 34.74; 4.06 2.77 34.74; 4.36 7.04 34.68; 1.55 2.79 34.72; 1.23 7.04 34.63; 2.80 0.99 33.47; -0.06 0.79 33.45; 5.65 6.95 33.23; 2.80 2.90 33.32; 2.80 4.81 33.15; -0.05 5.03 33.12; -0.05 1.89 31.85; 2.80 -0.12 31.88; 4.22 4.91 31.86; 1.37 4.91 31.86; 1.22 6.82 31.83; 1.53 3.01 31.87; 4.38 6.83 31.84; 4.07 3.01 31.88; 5.65 5.02 30.58; 2.80 4.80 30.59; 2.80 2.89 30.44; 5.65 6.92 30.41; -0.05 0.77 30.27; 2.80 0.99 30.28; 2.80 5.92 29.01; 5.65 3.91 29.00; 1.37 0.88 29.00; 4.22 0.88 29.00; 4.07 2.79 29.01; 4.38 7.04 28.99; 1.53 2.79 29.01; 1.22 7.04 28.99; 2.80 0.99 27.73; 5.65 0.78 27.73; -0.05 6.93 27.56; 2.80 2.90 27.58; 2.80 4.81 27.42; 5.65 5.02 27.42; 5.65 1.89 26.14; 2.80 -0.13 26.15; 4.22 4.91 26.15; 1.37 4.91 26.15; 1.22 6.82 26.14; 1.53 3.00 26.16; 4.38 6.82 26.14; 4.07 3.00 26.16; -0.05 5.02 24.87; 2.80 4.80 24.88; 2.80 2.89 24.73; -0.05 6.92 24.71; 5.65 0.77 24.56; 2.80 0.99 24.57; 2.80 5.92 23.30; -0.05 3.91 23.28; 1.37 0.88 23.29; 4.22 0.88 23.29; 4.07 2.79 23.31; 4.38 7.04 23.27; 1.53 2.79 23.31; 1.22 7.04 23.28; 2.80 0.99 22.03; -0.05 0.78 22.00; -0.05 6.93 21.83; 2.80 2.91 21.90; 2.80 4.82 21.71; -0.05 5.02 21.68; -0.05 1.89 20.41; 2.80 7.89 20.48; 4.24 4.92 20.42; 1.37 4.92 20.42; 1.21 6.81 20.43; 1.53 3.01 20.49; 4.40 6.81 20.40; 4.08 3.01 20.48; 5.65 4.98 19.09; 2.80 4.78 19.17; 2.80 2.89 19.13; -0.03 6.88 18.89; 5.65 0.84 18.76; 2.82 1.01 18.94; 2.85 6.00 17.64; 5.62 3.91 17.39; 1.45 0.81 17.69; 4.17 0.83 17.66; 4.04 2.77 17.66; 4.38 7.12 17.61; 1.49 2.74 17.71; 1.33 7.10 17.70; 2.80 0.88 16.33; 2.70 3.06 16.44; 2.80 4.83 16.11; 1.43 4.61 6.00; 0.48 5.96 8.07; 1.43 4.62 10.25; 0.48 5.98 12.44; 1.32 4.57 14.53; 2.38 7.30 6.00; 1.43 0.58 8.07; 2.38 7.30 10.25; 1.44 0.58 12.43; 2.33 7.43 14.56; 3.33 1.92 6.00; 2.38 3.27 8.07; 3.32 1.93 10.24; 2.38 3.30 12.41; 3.43 1.82 14.40; 4.28 4.61 6.00; 3.33 5.96 8.07; 4.27 4.63 10.25; 3.31 5.96 12.46; 4.32 4.68 14.54; 5.23 7.30 6.00; 4.28 0.58 8.07; 5.24 7.29 10.24; 4.31 0.53 12.38; 5.27 7.35 14.54; 0.48 1.92 6.00; 5.23 3.27 8.07; 0.47 1.93 10.24; 5.22 3.28 12.41; 0.40 1.99 14.49"}, "run_times": ["structure search with the learned potential PET-MAD and D3 (142 atoms): 432 s on 16 vCPUs (AMD EPYC).", "r²SCAN+rVV10 relaxation of the stack in our DFT code (142 atoms): 1,287 s on 16 vCPUs (AMD EPYC).", "r²SCAN+rVV10 gating of the stack with frozen ions in our DFT code (142 atoms): 645 s on 16 vCPUs (AMD EPYC).", "r²SCAN+rVV10 gating of the stack with relaxed ions in our DFT code (142 atoms): 1,341 s on 32 vCPUs (AMD EPYC).", "r²SCAN+rVV10 dielectric response of the bulk crystal in our DFT code (14 atoms): 46 s on 16 vCPUs (AMD EPYC)."]}